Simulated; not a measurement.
{"formula": "Sc2Pd2Au", "space_group": "P4/mbm", "property": "plasma frequency and Fermi velocity", "method": {"name": "r²SCAN", "program": "The DFT code and BoltzTraP2 26.3.1", "known_error": "In our tests on 28 metals, its plasma frequencies missed the measured ones by 13% in the median and were mostly too high, most of all in the magnets Fe and FeSn, at 1.7 and 2.6 times the measured."}, "notes": ["BoltzTraP2 interpolated the bands from 756 irreducible k-points. The sums over the Fermi surface are at 300 K, without spin–orbit coupling. The plasma frequency is Drude's, unscreened. All electrons are taken to have one mean free path λ, which isn't calculated. Correlations that make electrons heavier are left out."], "structure": {"cell": {"a": 7.357, "c": 3.351}, "sites": [["Sc", "4g", 0.1718, 0.6718, 0], ["Pd", "4h", 0.369, 0.869, 0.5], ["Au", "2b", 0, 0, 0.5]], "relaxed_in": "r²SCAN", "starting_structure": "a calculated one from the Alexandria database"}, "values": {"plasma_frequency_eV": 3.99, "rms_fermi_velocity_1e5_m_per_s": 3.91, "resistivity_times_mean_free_path_1e-16_ohm_m2": 14.2, "lowest_plasma_frequency_eV": 3.94, "highest_plasma_frequency_eV": 4.09, "resistivity_times_mean_free_path_along_best_axis_1e-16_ohm_m2": 13.9, "resistivity_times_mean_free_path_along_worst_axis_1e-16_ohm_m2": 14.3}, "ground_state": {"method": "r²SCAN", "program": "dft", "energy_above_hull_meV_per_atom": 55, "magnetic_order": "none"}, "notes_on_the_results": {"notes": ["The plasma frequency is 3.94 eV in the ab plane and 4.09 along c, with a root mean square of 3.99. On their own k-mesh, these sums have 0.72 states per eV and atom at the Fermi level.", "The resistivity times λ is 14.3 × 10⁻¹⁶ Ω m² in the ab plane and 13.9 along c, with a harmonic mean of 14.2."]}, "run_times": {"this_property": ["r²SCAN single point with band energies (10 atoms, 252 k-points, bands at 54 k-points): 19 s on 4 vCPUs (Intel Xeon).", "r²SCAN single point with band energies, 6 runs (10 atoms, 252 k-points): from 9 s (bands at 130 k-points) to 15 s (bands at 756 k-points) on 16 vCPUs, summing to 77 s.", "BoltzTraP2, band interpolation and Boltzmann transport, 4 runs (10 atoms, 9 bands): from 7 s (54 irreducible k-points) to 9 s (756 irreducible k-points) on 4 vCPUs (Intel Xeon), summing to 30 s.", "Together these used 24 vCPU-minutes."]}}